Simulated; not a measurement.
{"formula": "AgAsS", "space_group": "Pnma", "property": "Seebeck coefficient against doping and temperature", "of": {"carriers": "electrons"}, "method": {"name": "Boltzmann equation at a constant relaxation time, on HSE06's bands with spin–orbit coupling, as our own script fitted them to its levels and r²SCAN's", "program": "The DFT code and BoltzTraP2 26.3.1", "known_error": "In our tests on five undoped semimetals at 300 K, it had the wrong sign in two, and missed the measured coefficients by 8 to 79 μV/K, while it gave another, Fe₂VAl, a false gap of about 1 eV. In later tests with the DFT code on ScAs and WSi₂, whose bands overlap by over 1 eV, it had the right signs, and missed their small coefficients by up to 7 μV/K. In our tests on 16 doped crystals with gaps under 1 eV in r²SCAN, it missed 66 measured coefficients by 20 μV/K in the median, and nine in ten by under 70. Our checks add no k-points between the lines that a note describes, so a value can occasionally be off by several times what they show, above all where many bands cross near an edge, as in a supercell."}, "notes": ["Each mass is that of one parabolic band with as many electrons and the same conductivity or Seebeck coefficient. Those are of the electrons alone, and count the undoped crystal's own among them.", "While one sign of carrier conducts, the coefficient depends on how the relaxation time changes with energy, and not on its length. The second set of values has scattering in proportion to the density of states, which in doped crystals missed measurements by more, nearly always falling short, and sometimes had the wrong sign.", "Doping only moves the Fermi level in the static crystal's bands, which is crude at 10²¹ per cm³. Phonon drag and polarons are left out, and whether the crystal can be so doped or so heated isn't calculated.", "The remaining notes are on the crystal's structure and ground state.", "r²SCAN puts Cu's and Ag's filled d levels too high, so such a compound's gap is typically 0.6 to 1.1 eV too narrow, and can close."], "caution": "Some of these results are doubtful; see the notes after them.", "values": {"net_doping_per_cm3": [1e+18, 1e+19, 1e+20, 1e+21], "seebeck_coefficient_microvolt_per_K": {"300 K": [-464, -272, -123, -29], "600 K": [-566, -386, -205, -59], "900 K": [-231, -418, -252, -81]}, "seebeck_coefficient_with_scattering_by_density_of_states_microvolt_per_K": {"300 K": [-397, -205, -58, -33], "600 K": [-461, -304, -132, -70], "900 K": [15, -322, -196, -97]}, "seebeck_coefficient_by_axis_microvolt_per_K": {"a": {"300 K": [-449, -256, -99, null], "600 K": [-515, -348, -164, 3], "900 K": [null, -324, -198, -11]}, "b": {"300 K": [-471, -279, -130, -31], "600 K": [-577, -395, -213, -62], "900 K": [-315, -432, -259, -84]}, "c": {"300 K": [-430, -236, -74, -17], "600 K": [-483, -322, -140, -22], "900 K": [147, -297, -185, -34]}}, "conductivity_over_relaxation_time_1e18_per_ohm_m_s": {"300 K": [0.091, 0.9, 8.4, 63], "600 K": [0.084, 0.82, 7.8, 62], "900 K": [0.25, 0.79, 7.3, 61]}, "conductivity_over_relaxation_time_by_axis_1e18_per_ohm_m_s": {"a": {"300 K": [0.025, 0.25, 2.0, null], "600 K": [0.019, 0.18, 1.6, 5.8], "900 K": [0.071, 0.15, 1.2, 5.1]}, "b": {"300 K": [0.22, 2.2, 21, 180], "600 K": [0.21, 2.1, 21, 180], "900 K": [0.6, 2.1, 20, 170]}, "c": {"300 K": [0.03, 0.29, 1.9, 5.0], "600 K": [0.019, 0.18, 1.4, 4.6], "900 K": [0.071, 0.13, 1.0, 4.3]}}, "undoped_seebeck_coefficient_microvolt_per_K": {"300 K": -78, "600 K": -102, "900 K": -108}, "undoped_seebeck_coefficient_with_scattering_by_density_of_states_microvolt_per_K": {"300 K": 397, "600 K": 209, "900 K": 119}, "undoped_seebeck_coefficient_by_axis_microvolt_per_K": {"a": {"300 K": null, "600 K": 144, "900 K": 231}, "b": {"300 K": -130, "600 K": -184, "900 K": -210}, "c": {"300 K": 136, "600 K": 220, "900 K": 256}}, "undoped_conductivity_over_relaxation_time_1e18_per_ohm_m_s": {"300 K": 1.9e-05, "600 K": 0.018, "900 K": 0.23}, "undoped_conductivity_over_relaxation_time_by_axis_1e18_per_ohm_m_s": {"a": {"300 K": 5.8e-06, "600 K": 0.0055, "900 K": 0.076}, "b": {"300 K": 4.4e-05, "600 K": 0.042, "900 K": 0.54}, "c": {"300 K": 7.6e-06, "600 K": 0.0064, "900 K": 0.079}}, "undoped_carriers_of_each_sign_per_cm3": {"300 K": 110000000000000.0, "600 K": 1.2e+17, "900 K": 1.7e+18}, "fermi_level_above_the_conduction_band_bottom_eV": {"300 K": [-0.07, -0.01, 0.09, 0.3], "600 K": [-0.21, -0.09, 0.05, 0.3], "900 K": [-0.31, -0.19, 0.0, 0.3]}, "conductivity_mass_in_electron_masses": {"300 K": [0.31, 0.31, 0.34, 0.44], "600 K": [0.34, 0.35, 0.36, 0.45], "900 K": [0.38, 0.38, 0.39, 0.46]}, "seebeck_mass_in_electron_masses": {"300 K": [0.8, 0.81, 1.0, 0.98], "600 K": [1.0, 1.0, 1.1, 1.0], "900 K": [1.1, 1.1, 1.1, 0.94]}, "highest_power_factor_over_relaxation_time_1e10_W_per_m_K2_s": {"300 K": 15, "600 K": 38, "900 K": 59}, "doping_at_that_power_factor_per_cm3": {"300 K": 3e+20, "600 K": 3e+20, "900 K": 3e+20}, "seebeck_coefficient_at_that_power_factor_microvolt_per_K": {"300 K": -84, "600 K": -138, "900 K": -161}, "with_a_coefficient_of_at_least_100_microvolt_per_K": {"highest_power_factor_over_relaxation_time_1e10_W_per_m_K2_s": {"300 K": 14}, "doping_at_that_power_factor_per_cm3": {"300 K": 2e+20}, "seebeck_coefficient_at_that_power_factor_microvolt_per_K": {"300 K": -101}}, "gap_of_these_bands_eV": 0.6}, "structure": {"cell": {"a": 12.029, "b": 3.863, "c": 6.048}, "sites": [["Ag", "4c", 0.1651, 0.25, 0.066], ["As", "4c", 0.0105, 0.25, 0.3648], ["S", "4c", 0.3431, 0.25, 0.2902]], "relaxed_in": "r²SCAN", "starting_structure": "a calculated one from the Materials Project"}, "ground_state": {"method": "r²SCAN", "program": "dft", "energy_above_hull_meV_per_atom": 17, "magnetic_order": "none"}, "notes_on_the_results": {"notes": ["The bands are r²SCAN's, corrected by a fit to HSE06's own levels at 38 k-points. Near the edges the fit misses a point that is left out of it by about 7 meV, on average.", "The bands have a gap of 0.60 eV, against a gap of 0.11 eV in r²SCAN with spin–orbit coupling. HSE06 was made self-consistent on a thin k-mesh, which can widen a narrow gap by about 0.05 eV.", "The sums count the calculated bands' states within 1.2 eV of the band edges, with BoltzTraP2's limit on the Fermi function's argument (fd._FD_XMAX) set to 60. For the second set, our script finds the mean squared velocity at each energy in bins of 0.005 meV, on up to eight randomly shifted k-meshes.", "BoltzTraP2 interpolated the bands from 1,045 k-points that symmetry leaves distinct, and misses further points near the edges by about 1 meV. The crystal's lattice planes lie up to 12.0 Å apart, so each k-point near a band edge was put on a line of 16 across the zone, at right angles to those planes. As a check, the sums were repeated with lines of half as many, and with a Fourier series that is smoother from one line to the next, each time with other random shifts. That changes the given tables of Seebeck coefficients and conductivities by 5% or less, with a coefficient's size taken as at least 86 μV/K and at most 500. Any that it changes by over 5%, or doesn't give, is null, as is an axis's coefficient wherever its conductivity is. So is any mass or power factor that rests on one, or itself changes by over 10%, or whose best doping isn't settled.", "The undoped crystal's own electrons and holes change the coefficient by 10 μV/K or more up to 10¹⁸ per cm³ at 600 K and up to 10¹⁹ at 900 K, and the second set's often at heavier doping and lower temperature too. Those values hang on the gap, and on giving electrons and holes the same relaxation time.", "The undoped values hang on the gap, and the coefficient above all on the assumption that electrons and holes have the same relaxation time. At 300, 600 and 900 K the two sets disagree even in its sign, so the bands alone don't settle it. At 300 K they hold only for a perfect crystal, since a real one's defects can outnumber so few carriers.", "The values without an axis are for grains of all orientations side by side. It can conduct under 5% as well along a and along c as it does at best, so the coefficient there is of little use, and a few carriers of the other sign can set it.", "The highest power factor is sought among the dopings of 10¹⁷ to 10²¹ per cm³ that give the coefficient the carriers' own sign, and leave the Fermi level within 0.5 eV of the gap. At 300 K its coefficient is under 100 μV/K in size, so the carriers' own conduction of heat would leave a poor thermoelectric."]}, "run_times": {"this_property": ["r²SCAN+SOC single point with band energies, 17 runs (12 atoms, 64 k-points): from 18 s (bands at 23 k-points) to 64 s (bands at 94 k-points) on 16 vCPUs, summing to 12 min.", "Gaussian-process model of a hybrid's correction to the bands, 3 runs: 2 to 4 s each on 4 vCPUs (AMD EPYC), summing to 9 s.", "HSE06+SOC single point with band energies, 3 runs (12 atoms, 18 k-points, light settings): from 92 s (bands at 9 k-points) to 2.1 min (bands at 12 k-points) on 32 vCPUs (AMD EPYC), summing to 5.2 min.", "BoltzTraP2, band interpolation and Boltzmann transport, 3 runs (12 atoms, 8 bands): from 16 s to 22 s (both of those: 1,045 irreducible k-points) on 4 vCPUs (AMD EPYC), summing to 59 s.", "Together these used 6.0 vCPU-hours."]}}